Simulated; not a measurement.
{"formula": "Rb2Sc4O7", "space_group": "P-31m", "property": "effective masses", "method": {"name": "r²SCAN without spin–orbit coupling or phonons, as the bare bands' conductivity masses, averaged over each edge's carriers at 300 K", "program": "The DFT code and BoltzTraP2 26.3.1", "known_error": "We have no test on bands as narrow as its holes', whose masses depend strongly on the functional, and whose real carriers often hop as small polarons, while in our tests the electrons' masses of 12 semiconductors were 8% off HSE06's."}, "notes": ["A carrier's mass is the harmonic mean over directions.", "The distance to the next band is the least at one k-point, among the states within 0.1 eV of the edge.", "The remaining notes are on the crystal's structure and ground state.", "The gap in r²SCAN is typically 20 to 30% too narrow, by our tests."], "caution": "Some of these results are doubtful; see the notes after them.", "structure": {"cell": {"a": 5.51, "c": 7.219}, "sites": [["Rb", "2c", "1/3", "2/3", 0], ["Sc", "2d", "1/3", "2/3", 0.5], ["Sc", "2e", 0, 0, 0.2717], ["O", "1a", 0, 0, 0], ["O", "6k", 0.352, 0, 0.3389]], "relaxed_in": "r²SCAN", "starting_structure": "a calculated one from the Open Quantum Materials Database"}, "values": {"electron_mass_mₑ": 1.5, "electron_masses_by_direction_mₑ": {"in the ab plane": 1.9, "along c": 1.0}, "electron_density_of_states_mass_mₑ": 3.3, "effective_density_of_conduction_states_at_300_K_per_cm3": 1.5e+20, "conduction_bottom_at": "M", "distance_to_the_next_conduction_band_eV": 0.25, "hole_mass_mₑ": 3.2, "hole_masses_by_direction_mₑ": {"in the ab plane": 2.8, "along c": 4.6}, "hole_density_of_states_mass_mₑ": 7.7, "effective_density_of_valence_states_at_300_K_per_cm3": 5.4e+20, "valence_top_at": "L", "distance_to_the_next_valence_band_eV": 0.0}, "ground_state": {"method": "r²SCAN", "program": "dft", "energy_above_hull_meV_per_atom": 31, "magnetic_order": "none"}, "notes_on_the_results": {"notes": ["HSE06 puts the conduction bottom at Γ, so the electrons' masses may differ from these."]}, "run_times": {"this_property": ["r²SCAN single point with band energies (13 atoms, 4×4×4 k-mesh, bands at 40 k-points): 7 s on 4 vCPUs (Intel Xeon).", "r²SCAN single point with band energies, 4 runs (13 atoms, 4×4×4 k-mesh): from 5 s to 11 s (both of those: bands at 320 k-points) on 16 vCPUs, summing to 31 s.", "BoltzTraP2, band interpolation and Boltzmann transport (13 atoms, 6 bands, 493 irreducible k-points): 9 s on 4 vCPUs (Intel Xeon).", "Together these used 9.3 vCPU-minutes."]}}